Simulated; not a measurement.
{"formula": "Ba3YRhO6", "space_group": "R-3c", "property": "electric field gradients and quadrupole couplings", "method": {"name": "r²SCAN", "program": "dft", "known_error": "In our tests on 74 crystals, 83 quadrupole couplings of various elements lay typically 10% from the measured ones, and within 25% four times in five, though small ones can be far off."}, "notes": ["The gradients are for atoms at rest. Vzz is the tensor's principal value of largest size. A coupling is the size of eQVzz/h, for the isotope's tabulated quadrupole moment Q (Stone, IAEA, INDC(NDS)-0833, 2021).", "The remaining notes are on the crystal's structure and ground state.", "In our tests on compounds of Rh, Ir, Pd, Pt or Au with oxygen or a halogen, the gap in r²SCAN was typically 30 to 50% narrower than HSE06's, which may itself be too wide."], "values": {"sites": {"Ba": {"Vzz_1e21_V_per_m2": 11.8, "asymmetry": 0.45, "isotope": "137Ba", "quadrupole_coupling_size_MHz": 67.2, "highest_NQR_line_MHz": 34.7}, "Y": {"Vzz_1e21_V_per_m2": -16.4, "asymmetry": 0.0}, "Rh": {"Vzz_1e21_V_per_m2": 2.7, "asymmetry": 0.0}, "O": {"Vzz_1e21_V_per_m2": 8.2, "asymmetry": 0.08, "Vzz_axis": "towards a neighbouring Rh", "isotope": "17O", "quadrupole_coupling_size_MHz": 5.08, "highest_NQR_line_MHz": 1.52}}}, "structure": {"cell": {"a": 10.295, "c": 11.566}, "sites": [["Ba", "18e", 0.3677, 0, 0.25], ["Y", "6a", 0, 0, 0.25], ["Rh", "6b", 0, 0, 0], ["O", "36f", 0.0187, 0.1684, 0.3864]], "relaxed_in": "r²SCAN", "starting_structure": "a guess, made by putting other elements into another crystal's structure, and relaxing or resizing it with learned potentials"}, "ground_state": {"method": "r²SCAN", "program": "dft", "energy_above_hull_meV_per_atom": 0, "magnetic_order": "none"}, "notes_on_the_results": {"notes": ["Among the atoms of O, Vzz lies along 6 different directions.", "By Löwdin's projections, O's p orbital along the axis of Vzz holds 1.52 electrons, and the two across it 1.72 each on average. These counts move charge from anions to cations, so they compare only between sites with like neighbours, and to about 0.03 electron. In our tests an imbalance of under 0.2 electron followed the gradient poorly."]}, "run_times": {"this_property": ["r²SCAN single point with electric field gradients (22 atoms, 128 k-points): 31 s on 4 vCPUs (AMD EPYC).", "r²SCAN single point (22 atoms, 128 k-points): 44 s on 4 vCPUs (AMD EPYC).", "Together these used 5.0 vCPU-minutes."]}}